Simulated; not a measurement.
{"step": "MoI* → Mo* + I*", "covered_by": "Si*, 16 in the cell, or 11.8 a nm²", "face": "Mo₃Si(110)", "about": "Part of a network of reactions for the thermal atomic layer deposition of Mo3Si on itself. The slab was cut from the crystal at rev-vdW-DF2's lattice (a = 4.891 Å), and is 6.7 Å thick, with its lowest 44% of atoms held and Si outermost. In rev-vdW-DF2 it had the lowest surface energy of 15 endings of 5 low-index faces that aren't polar, each in its smallest cell, at chemical potentials midway between those of the film's equilibria with its two neighbouring solids. In rev-vdW-DF2's tests of this slab with Cl, CO and an adatom, a finer k-mesh than the energies' moved an energy of adsorption by up to 0.008 eV (0.5%), a wider cell (where the site was the same) by 0.005 eV (0.3%), and more held layers by 0.05 eV (3.1%), where the percentages are of those energies' mean size.", "method": "Plane-wave PAW DFT in our DFT code. rev-vdW-DF2 made the structures and vibrations, from starts that learned potentials proposed, and r²SCAN+rVV10, optB88-vdW and RPBE are single points on those structures. optB88-vdW is close kin to rev-vdW-DF2, so their agreement shows little. RPBE has no dispersion, so it binds large fragments too weakly, to the slab and to each other. A star marks what is adsorbed. Energies are electronic, with no zero-point energy unless they say so. PET-MAD ran with D3 dispersion. The slab is Mo48Si24, with its lowest 32 atoms held, in a cell of 1.35 nm² by 25 Å, with a dipole correction. Its k-mesh is 2×2 shifted for structures and 3×3 shifted for energies, which are extrapolated from a Gaussian smearing of 0.2 eV. Each energy had a search for lower electronic states. rev-vdW-DF2's also tested for a magnet, and the other methods have spin only where it found one. In a bond or a structure the slab's atoms are marked (s) and the layer's (l), and z is from the slab's highest atom under the layer alone. Atoms count as bonded within 1.22 times the sum of their covalent radii plus 0.1 Å, and hollows of different stacking aren't told apart. Wavenumbers are with the slab held still, so by the reduced mass the stretch of a bond to one of its atoms is too low, by up to about half where that atom is much the lighter. The layer is held still too, so the stretch of a heavy atom's bond to one of its light atoms can be several times too low. The layer serves as the surface. Its atoms stay near their places in the lowest arrangement found in which all touch the slab, and none of the slab's moves by over about 1.8 Å. Each energy is taken against that layer alone. Whatever the equation names is added to the whole layer. Whether such a layer would form, or last at a process's temperature, isn't tested here. Each reactant and product is at its lowest found, in a cell of its own with the whole layer.", "the_layer_alone_in_rev-vdW-DF2": {"copies_by_their_bonds": {"Si to 2 Mo and 2 Si": 10, "Si to 3 Mo and 2 Si": 4, "Si to 1 Mo and 1 Si": 2}, "contacts_of_bonding_length_between_copies": {"Si–Si": 18}}, "search": "The learned potential PET-MAD began 18 scans and 40 guesses with the bonds half made, and refined the lowest. DFT tried 1 of its lowest paths, and a lower one may exist. Moves between sites are taken to be faster than the step.", "known_errors": ["Against 15 barriers of small molecules on Ru, Rh, Ir and NiAl, derived from measurements (three are those of functionals that match molecular beams, one of them RPBE), the mean absolute error was 0.41 eV (46% of the mean size) in rev-vdW-DF2, 0.50 (55%) in r²SCAN+rVV10, 0.35 (39%) in optB88-vdW and 0.16 (18%) in RPBE. On average rev-vdW-DF2 put the 7 from the gas 0.56 eV (77%) too low, the 5 splittings on the surface 0.29 eV (31%) too low and the 3 recombinations 0.28 eV (22%) too high. In rev-vdW-DF2, 29 differences between them of over 0.2 eV (0.87 on average) were 58% off, and 86% had the right sign. So rev-vdW-DF2 missed our pass mark (0.2 eV and 25%, with differences under 50% off and 85% right in sign). RPBE met it. Trends between faces are barely tested. No measured case had a halogen, a precursor or a large ligand, or was on Mo or a silicide.", "In all 26 whole reactions that were checked against tabulated enthalpies (of metal halides, carbonyls and RuO₄), all four methods put the way from the gaseous precursor to the film too far uphill, by a mean 1.6 to 1.9 eV a molecule (47% to 57% of the mean size). Their spread doesn't show this error, and how it's shared among the steps is unknown.", "That check is of clean faces. Among spectators only two values were checked, water's binding among O on Ru and CO's barrier to burning among O on Rh (with 0.44 of a layer, against the measured 0.5), and the mean absolute error was 0.18 eV (20% of the mean size) in rev-vdW-DF2, 0.33 (37%) in r²SCAN+rVV10, 0.18 (21%) in optB88-vdW and 0.27 (30%) in RPBE. These are too few for a pass.", "A lower arrangement may exist. A fragment that is no step's reactant has seldom had such a start.", "Of 161 random states and tops on covered faces, a search twice as long from another seed found one lower by over 0.1 eV for 29 (18%), by 1.12 eV at most, and only a higher one for 25. It found one for 1 of the 2 that had none.", "In 14 random cases with no spin in the narrower cells, VASP's r²SCAN+rVV10 gave the saddles' heights over their two ends within 0.008 eV of this program's on average (1.0% of their mean size), and 0.04 eV at worst."], "outcome": "The top is a saddle that was converged on DFT's forces, with a negative curvature along its mode. DFT relaxations from its two sides gave the structures before and after it. Those could stop at 0.05 eV/Å, so either may be a shelf and no true minimum.", "top_above_the_reactants_eV": {"covered": {"rev-vdW-DF2": 0.63, "r²SCAN+rVV10": 0.6, "optB88-vdW": 0.66, "RPBE": 0.51, "range": "0.15 eV, 25% of their mean size (0.06 eV without RPBE)"}, "clean": {"rev-vdW-DF2": 0.9, "r²SCAN+rVV10": 0.95, "optB88-vdW": 0.91, "RPBE": 0.99}}, "top_above_the_products_eV": {"covered": {"rev-vdW-DF2": 0.31, "r²SCAN+rVV10": 0.32, "optB88-vdW": 0.22, "RPBE": 0.31, "range": "0.10 eV, 34% of their mean size (0.10 eV without RPBE)"}, "clean": {"rev-vdW-DF2": 0.17, "r²SCAN+rVV10": 0.13, "optB88-vdW": 0.15, "RPBE": 0.1}}, "reaction_energy_eV": {"covered": {"rev-vdW-DF2": 0.32, "r²SCAN+rVV10": 0.28, "optB88-vdW": 0.43, "RPBE": 0.2, "range": "0.23 eV, 75% of their mean size (0.15 eV without RPBE)", "signs": "agree"}, "clean": {"rev-vdW-DF2": 0.73, "r²SCAN+rVV10": 0.82, "optB88-vdW": 0.76, "RPBE": 0.89}}, "rise_of_the_top_from_the_clean_face_eV": {"rev-vdW-DF2": -0.77, "r²SCAN+rVV10": -0.85, "optB88-vdW": -0.62, "RPBE": -0.86, "range": "0.24 eV, 31% of their mean size (0.23 eV without RPBE)", "signs": "agree"}, "rates": {"about": "By transition-state theory, at kT/h over the highest in free energy of the top and the two sides, with no tunnelling, diffusion or count of equivalent paths. Where two fragments meet, a constant is per site, and is to be multiplied by both coverages. The adsorbate's atoms vibrate harmonically on a rigid slab, with imaginary modes and those under 50 cm⁻¹ raised to that, which understates the entropy of what is loosely bound. They leave out the layer's own vibrations and the entropy of its arrangements.", "°C": [200, 300, 400], "forward": {"rev-vdW-DF2_zero_point_change_to_the_top_eV": -0.01, "rev-vdW-DF2_prefactor_over_the_top_at_300_°C_per_s": "1.6e+12", "log10_rate_constant_per_s": {"rev-vdW-DF2": [5.5, 6.7, 7.5], "r²SCAN+rVV10": [5.9, 7.0, 7.8], "optB88-vdW": [5.2, 6.4, 7.3], "RPBE": [6.8, 7.7, 8.4], "range": [1.6, 1.3, 1.1], "range_without_RPBE": [0.7, 0.6, 0.5]}}, "backward": {"rev-vdW-DF2_zero_point_change_to_the_top_eV": -0.01, "rev-vdW-DF2_prefactor_over_the_top_at_300_°C_per_s": "1.9e+12", "log10_rate_constant_per_s": {"rev-vdW-DF2": [9.0, 9.6, 10.0], "r²SCAN+rVV10": [8.9, 9.5, 9.9], "optB88-vdW": [9.9, 10.3, 10.6], "RPBE": [9.0, 9.6, 10.0], "range": [1.0, 0.8, 0.7], "range_without_RPBE": [1.0, 0.8, 0.7]}}}, "in_rev-vdW-DF2": {"apart": {"MoI*": "Mo to 2 Mo and 6 Si", "Mo*": "Mo to 2 Mo and 6 Si", "I*": "I to 1 Si"}, "along_the_path": {"before": {"eV_against_the_top_on_the_structures_mesh": -0.38, "parting_Mo1–I2_Å": 2.81, "bonded": "Mo to 2 Mo and 6 Si; I to 1 Si"}, "top": {"eV_against_the_top_on_the_structures_mesh": 0.0, "parting_Mo1–I2_Å": 3.63, "bonded": "Mo to 2 Mo and 6 Si; I to 1 Si"}, "after": {"eV_against_the_top_on_the_structures_mesh": -0.23, "parting_Mo1–I2_Å": 4.65, "bonded": "Mo to 2 Mo and 6 Si; I to 1 Si"}}, "at_the_top": {"bonds_to_the_slab_Å": {"Mo1–Si(s)": [2.46, 2.85], "Mo1–Si(l)": [2.52, 2.54, 2.59, 2.6], "Mo1–Mo(s)": [2.72, 3.02], "I2–Si(l)": [2.54]}, "bader_charge_e": -0.15, "bader_charges_e": {"Mo1": 0.25, "I2": -0.4}, "work_function_eV": {"the_layer_alone": 4.67, "with_it": 4.77}, "wavenumbers_cm-1": "32i 26 115 124 157 205", "structure_Å": "Mo1 0.00 0.00 1.69; I2 1.70 1.14 4.69; Mo(s) 0.17 -2.00 -0.56; Mo(s) -0.72 1.03 -0.72; Si(s) -2.15 -1.01 0.12; Si(s) 1.65 0.16 -0.12; Si(l) 2.39 0.61 2.31; Si(l) -2.28 1.07 1.56; Si(l) 0.33 2.51 1.09; Si(l) 1.73 -1.93 1.54"}}, "doubts": ["Some of these results are doubtful; see the notes after them."], "notes_on_the_results": {"doubts": ["MoI* moves distant atoms of the slab or the layer by up to 0.59 Å, so its energy may include a change of the face itself.", "Mo* moves distant atoms of the slab or the layer by up to 0.7 Å, so its energy may include a change of the face itself.", "I* moves distant atoms of the slab or the layer by up to 0.56 Å, so its energy may include a change of the face itself.", "The top moves distant atoms of the slab or the layer by up to 0.7 Å, so its energy may include a change of the face itself."]}, "run_times": ["a search for a fragment's layers with the learned potential PET-MAD (104 atoms): 2,033 s on 16 vCPUs (AMD EPYC).", "anneals by molecular dynamics, and relaxations with a learned potential, and not DFT (88 atoms): 132 s on one shared H100.", "relaxations with a learned potential, and not DFT (88 atoms): 1 s on one shared H100.", "rev-vdW-DF2 relaxation of a slab in our DFT code, 5 runs (88 atoms): 68 to 139 s each on 16 vCPUs (AMD EPYC, Intel Xeon).", "rev-vdW-DF2 single point on a slab in our DFT code, with a search for lower electronic states, 4 runs (88 to 90 atoms): 18 to 642 s each on 16 vCPUs (AMD EPYC, Intel Xeon).", "a search for a fragment's poses with the learned potential PET-MAD (90 atoms): 275 s on 16 vCPUs (Intel Xeon).", "a search for a step's saddles with the learned potential PET-MAD (90 atoms): 1,431 s on 16 vCPUs (Intel Xeon).", "rev-vdW-DF2 search for a saddle and its ends in our DFT code, with the learned potential PET-MAD choosing the steps (90 atoms): 411 s on 16 vCPUs (AMD EPYC).", "r²SCAN+rVV10 single point on a slab in our DFT code, with a search for lower electronic states, 2 runs (88 to 90 atoms): 165 to 263 s each on 16 vCPUs (AMD EPYC, Intel Xeon).", "optB88-vdW single point on a slab in our DFT code, with a search for lower electronic states, 2 runs (88 to 90 atoms): 116 to 129 s each on 16 vCPUs (Intel Xeon).", "RPBE single point on a slab in our DFT code, with a search for lower electronic states, 2 runs (88 to 90 atoms): 85 to 129 s each on 16 vCPUs (Intel Xeon).", "rev-vdW-DF2 force constants of an adsorbate by finite differences in our DFT code (90 atoms): 204 s on 16 vCPUs (AMD EPYC)."]}